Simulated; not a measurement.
{"material": "amorphous Zr₀.₈Al₀.₂O₁.₉ on GaN", "family": "amorphous insulators on GaN and silicon carbide", "design": {"channel": "GaN", "host": "Zr", "guest": "Al", "share": 0.2, "nitrogen": 0}, "what": "one cell of amorphous Zr₀.₈Al₀.₂O₁.₉", "formula": "Al8Zr32O76", "method": "Quenched from the melt with the learned potential PET-MAD, which also gave the vibrations, and relaxed with its cell in r²SCAN (our DFT code). The gap with vibrations is from one snapshot, so its difference from the gap at rest is noisy. A gap is at Γ. It passes over one filled level for every 20 anions, and up to as many empty ones that are spread over fewer than ten atoms. The optical permittivity is from r²SCAN in VASP.", "check_against_measurements": {"summary": "Barriers for holes were compared with 18 photoemission values from three groups, mostly of simple oxides on GaN. A change of insulator within one group's values was 0.63 eV off, against 1.03 eV for predicting no change, but among the metal oxides alone it was hardly better than predicting no change. Barriers for electrons failed the same check (1.6 eV off, no better than no change), and oxynitrides, the interface's own dipole and the other properties are unchecked.", "properties": {"barrier for holes": {"bar": "missed, with an error in a change of 0.63 eV, where 0.5 was allowed and predicting no change gives 1.03", "least_change_taken_as_resolved": "0.65 eV"}}, "failed": {"barrier for electrons": "an error in a change of 1.63 eV, against a bar of 0.50 and 1.60 for predicting no change"}}, "known_limit": "Against 12 measured cases on GaN and SiC, ten of this method's conduction edges were within about 0.8 eV, as often high as low. MgO's was about 3 eV too low, and that of an oxide of Al and Ti 1.5 eV too high. So a change in the barrier for electrons between insulators was no better than predicting none.", "caveats": ["By our own rule, a cell is partly crystallised if its cations' strongest Bragg peak is over half a perfect crystal's. Glassy ones have 0.15 to 0.4 of it, and some lie between.", "The hybrid's gaps of these glasses can miss those of real films by about 2 eV either way. Silica's is 9.9 eV against a measured 8.9 (Afanas'ev and Stesmans, 2000), and MgO's barriers on GaN are 2.3 eV for holes and 0.1 for electrons, against a measured 1.2 and 2.8 (Supardan and colleagues, 2019)."], "quench_ps": 13.8, "partly_crystallised": false, "density_g_cm3": 4.833, "optical_permittivity_zz": 4.082, "gap_ev": {"r2scan": 4.55, "hse06": 5.676, "dielectric_dependent_pbe0": 6.395, "dielectric_dependent_pbe0_with_vibrations": 5.861}, "cations": {"Al": {"anions_around": 4.875, "median_bond_angstrom": 1.831}, "Zr": {"anions_around": 6.375, "median_bond_angstrom": 2.127}}, "largest_force_left_ev_angstrom": 0.14, "structure_from_learned_potential": {"lattice_angstrom": [[11.515, 0.0, 0.0], [0.0, 11.515, 0.0], [0.0, 0.0, 11.515]], "sites_fractional": [["O", 0.8968, 0.3558, 0.2806], ["O", 0.0392, 0.8083, 0.6836], ["O", 0.7745, 0.1744, 0.801], ["O", 0.2804, 0.7213, 0.4717], ["Zr", 0.2079, 0.8433, 0.6382], ["Zr", 0.274, 0.5897, 0.849], ["Al", 0.9463, 0.54, 0.5278], ["Zr", 0.2021, 0.1011, 0.0964], ["O", 0.8028, 0.4721, 0.4811], ["O", 0.2668, 0.4409, 0.9666], ["O", 0.7684, 0.1603, 0.299], ["Zr", 0.8087, 0.0105, 0.754], ["O", 0.4666, 0.5521, 0.8661], ["O", 0.8636, 0.518, 0.0582], ["Al", 0.3877, 0.1026, 0.3718], ["Zr", 0.0414, 0.8094, 0.8642], ["Al", 0.4905, 0.8121, 0.6725], ["O", 0.4521, 0.6773, 0.6131], ["O", 0.3736, 0.7462, 0.8708], ["Zr", 0.5348, 0.8032, 0.1883], ["O", 0.25, 0.375, 0.3173], ["Zr", 0.9709, 0.8699, 0.1858], ["O", 0.4871, 0.8572, 0.0212], ["Zr", 0.2401, 0.8586, 0.3618], ["O", 0.6866, 0.7859, 0.0554], ["O", 0.344, 0.4819, 0.5135], ["Zr", 0.7934, 0.6772, 0.3749], ["O", 0.543, 0.8642, 0.5371], ["O", 0.8411, 0.9938, 0.1759], ["O", 0.0405, 0.0427, 0.1219], ["O", 0.9561, 0.8188, 0.0198], ["O", 0.1804, 0.0262, 0.6386], ["O", 0.4965, 0.0239, 0.8906], ["Zr", 0.7309, 0.977, 0.3102], ["O", 0.6295, 0.0446, 0.6936], ["O", 0.3155, 0.9835, 0.4566], ["O", 0.8734, 0.6798, 0.5595], ["O", 0.957, 0.5904, 0.3759], ["O", 0.8636, 0.263, 0.0632], ["Zr", 0.0921, 0.1011, 0.7719], ["Zr", 0.3542, 0.9177, 0.8985], ["Zr", 0.9194, 0.1681, 0.1906], ["O", 0.1094, 0.5057, 0.1609], ["Zr", 0.7562, 0.6949, 0.7247], ["O", 0.7975, 0.8576, 0.6608], ["O", 0.4843, 0.3142, 0.9006], ["O", 0.6511, 0.6452, 0.4865], ["O", 0.6003, 0.7786, 0.774], ["Zr", 0.2385, 0.3928, 0.1362], ["O", 0.8225, 0.2459, 0.5308], ["Zr", 0.5072, 0.2565, 0.1185], ["Zr", 0.5823, 0.1707, 0.8159], ["Zr", 0.5837, 0.5057, 0.1911], ["O", 0.1151, 0.2561, 0.1774], ["O", 0.4171, 0.1785, 0.7438], ["O", 0.6186, 0.339, 0.2482], ["O", 0.1297, 0.8399, 0.235], ["O", 0.3762, 0.9142, 0.6979], ["Zr", 0.6081, 0.4475, 0.8466], ["Al", 0.6636, 0.5023, 0.5409], ["O", 0.2341, 0.6672, 0.6888], ["Zr", 0.9513, 0.5153, 0.2173], ["O", 0.9911, 0.2447, 0.7368], ["Zr", 0.8188, 0.3194, 0.709], ["O", 0.421, 0.4122, 0.1776], ["O", 0.8776, 0.8513, 0.3678], ["O", 0.6176, 0.159, 0.0119], ["O", 0.1073, 0.5207, 0.5434], ["Zr", 0.8257, 0.6898, 0.0146], ["O", 0.5947, 0.9732, 0.1921], ["O", 0.3137, 0.2175, 0.459], ["O", 0.9715, 0.9891, 0.8312], ["Zr", 0.7475, 0.3228, 0.3749], ["Zr", 0.9374, 0.8647, 0.5439], ["O", 0.4643, 0.172, 0.2591], ["O", 0.1075, 0.8637, 0.4845], ["Al", 0.7967, 0.3865, 0.0124], ["O", 0.1394, 0.6737, 0.9113], ["O", 0.6565, 0.791, 0.3141], ["O", 0.7452, 0.9505, 0.899], ["O", 0.4908, 0.1004, 0.4963], ["Zr", 0.4185, 0.401, 0.3909], ["Al", 0.2453, 0.5912, 0.5538], ["Zr", 0.3081, 0.2921, 0.859], ["Al", 0.9481, 0.162, 0.5018], ["Zr", 0.4865, 0.71, 0.4513], ["Zr", 0.1036, 0.3687, 0.6511], ["O", 0.3293, 0.2368, 0.0603], ["O", 0.4076, 0.8084, 0.3044], ["O", 0.6837, 0.5324, 0.6887], ["O", 0.1875, 0.1584, 0.9106], ["Zr", 0.5398, 0.7022, 0.9326], ["O", 0.5885, 0.3883, 0.472], ["O", 0.4848, 0.5623, 0.3381], ["Zr", 0.625, 0.9812, 0.0114], ["O", 0.6924, 0.6147, 0.8986], ["O", 0.885, 0.7093, 0.8408], ["O", 0.2796, 0.9601, 0.0458], ["O", 0.2174, 0.2305, 0.6995], ["O", 0.2367, 0.4366, 0.7545], ["Al", 0.5978, 0.0081, 0.55], ["O", 0.9988, 0.1298, 0.3581], ["O", 0.7338, 0.5507, 0.2655], ["O", 0.1882, 0.9054, 0.8242], ["O", 0.9399, 0.0386, 0.5964], ["Zr", 0.3336, 0.1105, 0.6075], ["O", 0.6307, 0.3197, 0.7223], ["O", 0.0719, 0.2627, 0.5108], ["Zr", 0.1595, 0.2262, 0.3547], ["O", 0.5143, 0.6443, 0.1043], ["O", 0.727, 0.0062, 0.4744], ["O", 0.8884, 0.7016, 0.1914], ["O", 0.2506, 0.089, 0.2753], ["O", 0.7894, 0.4014, 0.8623], ["O", 0.9412, 0.4479, 0.6594], ["O", 0.6418, 0.4171, 0.0357]]}, "structure_after_r2scan": {"lattice_angstrom": [[11.102, -0.018, 0.138], [-0.018, 11.553, 0.535], [0.138, 0.535, 11.681]], "sites_fractional": [["O", 0.9108, 0.3492, 0.2902], ["O", 0.02, 0.8494, 0.6929], ["O", 0.7355, 0.1735, 0.7653], ["O", 0.2984, 0.7053, 0.4366], ["Zr", 0.1931, 0.8801, 0.6352], ["Zr", 0.2586, 0.6048, 0.8571], ["Al", 0.9523, 0.5545, 0.5588], ["Zr", 0.2132, 0.0951, 0.0993], ["O", 0.8101, 0.4662, 0.5699], ["O", 0.2288, 0.4489, 0.9739], ["O", 0.7476, 0.1943, 0.291], ["Zr", 0.836, 0.0337, 0.7426], ["O", 0.4562, 0.5471, 0.8923], ["O", 0.8754, 0.5078, 0.0651], ["Al", 0.4082, 0.0391, 0.3392], ["Zr", 0.0262, 0.8288, 0.8713], ["Al", 0.462, 0.7715, 0.6726], ["O", 0.4319, 0.6402, 0.604], ["O", 0.3593, 0.749, 0.8898], ["Zr", 0.5216, 0.8173, 0.1682], ["O", 0.2823, 0.3521, 0.3216], ["Zr", 0.955, 0.8728, 0.1928], ["O", 0.5103, 0.8709, 0.9903], ["Zr", 0.2281, 0.8525, 0.3578], ["O", 0.6644, 0.7182, 0.0785], ["O", 0.314, 0.4541, 0.5323], ["Zr", 0.7865, 0.6662, 0.3686], ["O", 0.5505, 0.8225, 0.5481], ["O", 0.8451, 0.0119, 0.2234], ["O", 0.0448, 0.043, 0.1337], ["O", 0.9369, 0.8256, 0.0294], ["O", 0.2176, 0.063, 0.645], ["O", 0.4791, 0.0676, 0.8571], ["Zr", 0.6778, 0.0377, 0.2958], ["O", 0.5787, 0.0534, 0.6419], ["O", 0.311, 0.9499, 0.4809], ["O", 0.8692, 0.6917, 0.5845], ["O", 0.9358, 0.5643, 0.3997], ["O", 0.8799, 0.2619, 0.0715], ["Zr", 0.1167, 0.1106, 0.7822], ["Zr", 0.3608, 0.925, 0.8882], ["Zr", 0.9345, 0.1744, 0.2096], ["O", 0.1225, 0.512, 0.1898], ["Zr", 0.7439, 0.7138, 0.7341], ["O", 0.7616, 0.8868, 0.6539], ["O", 0.4706, 0.3152, 0.8524], ["O", 0.6501, 0.6186, 0.4853], ["O", 0.5726, 0.7693, 0.7795], ["Zr", 0.2449, 0.3983, 0.1498], ["O", 0.828, 0.2551, 0.5208], ["Zr", 0.5176, 0.2683, 0.1257], ["Zr", 0.555, 0.202, 0.7384], ["Zr", 0.5542, 0.5233, 0.2122], ["O", 0.1306, 0.2467, 0.1932], ["O", 0.4355, 0.2354, 0.6124], ["O", 0.5621, 0.3415, 0.2864], ["O", 0.1192, 0.8289, 0.2342], ["O", 0.3809, 0.9035, 0.696], ["Zr", 0.6086, 0.4529, 0.8517], ["Al", 0.6541, 0.4901, 0.5837], ["O", 0.2438, 0.7116, 0.6864], ["Zr", 0.9535, 0.5116, 0.2328], ["O", 0.9655, 0.1936, 0.7033], ["Zr", 0.8365, 0.3303, 0.6989], ["O", 0.4244, 0.4332, 0.1357], ["O", 0.8909, 0.8129, 0.3628], ["O", 0.6196, 0.1813, 0.0186], ["O", 0.1168, 0.5672, 0.5565], ["Zr", 0.824, 0.6759, 0.0222], ["O", 0.6389, 0.9524, 0.1474], ["O", 0.3605, 0.1708, 0.425], ["O", 0.9727, 0.0102, 0.8492], ["Zr", 0.741, 0.3399, 0.3777], ["Zr", 0.9126, 0.8717, 0.5249], ["O", 0.5033, 0.1155, 0.2305], ["O", 0.0973, 0.8631, 0.483], ["Al", 0.8032, 0.3822, 0.015], ["O", 0.1151, 0.6823, 0.9107], ["O", 0.6181, 0.737, 0.2988], ["O", 0.7409, 0.9556, 0.8798], ["O", 0.5369, 0.0255, 0.4343], ["Zr", 0.4262, 0.3587, 0.4405], ["Al", 0.272, 0.6109, 0.5697], ["Zr", 0.2908, 0.322, 0.8799], ["Al", 0.966, 0.1776, 0.5201], ["Zr", 0.4912, 0.6998, 0.4362], ["Zr", 0.1575, 0.392, 0.6213], ["O", 0.3391, 0.2453, 0.0687], ["O", 0.4165, 0.875, 0.2983], ["O", 0.6496, 0.569, 0.7075], ["O", 0.1856, 0.1651, 0.9302], ["Zr", 0.5316, 0.6919, 0.9479], ["O", 0.599, 0.3883, 0.4891], ["O", 0.4645, 0.5406, 0.3566], ["Zr", 0.6222, 0.0203, 0.9763], ["O", 0.6918, 0.6094, 0.9047], ["O", 0.8729, 0.7295, 0.849], ["O", 0.2999, 0.9641, 0.0426], ["O", 0.2093, 0.2646, 0.7397], ["O", 0.2539, 0.4731, 0.7537], ["Al", 0.6387, 0.9505, 0.5495], ["O", 0.0111, 0.1357, 0.3779], ["O", 0.7308, 0.5101, 0.2876], ["O", 0.1856, 0.9299, 0.8295], ["O", 0.9323, 0.0339, 0.5806], ["Zr", 0.4014, 0.0652, 0.577], ["O", 0.6392, 0.3631, 0.7005], ["O", 0.1062, 0.2682, 0.5102], ["Zr", 0.1847, 0.2019, 0.362], ["O", 0.4555, 0.6632, 0.1224], ["O", 0.7538, 0.9605, 0.4432], ["O", 0.8779, 0.6841, 0.1984], ["O", 0.2558, 0.0498, 0.2788], ["O", 0.7915, 0.39, 0.8626], ["O", 0.9891, 0.4329, 0.6771], ["O", 0.6443, 0.4079, 0.0493]]}, "run_times": ["r²SCAN and HSE06 on the channel's crystal in our DFT code (4 atoms): 11 s on 16 vCPUs (Intel Xeon).", "melt, quench and vibrations of the glass with PET-MAD, 6 runs (116 atoms): 927 to 3,151 s each on 4 vCPUs (AMD EPYC, Intel Xeon).", "r²SCAN relaxation of the glass in our DFT code, 6 runs (116 atoms): 116 to 660 s each on 16 vCPUs (AMD EPYC, Intel Xeon).", "levels of the glass in our DFT code, once with HSE06 and twice with dielectric-dependent PBE0, 6 runs (116 atoms): 345 to 671 s each on 16 vCPUs (AMD EPYC, Intel Xeon).", "melt and quench of the insulator on the channel with PET-MAD, 10 runs (293 atoms): 1,340 to 3,391 s each on 16 vCPUs (AMD EPYC, Intel Xeon).", "r²SCAN relaxation of the stack in our DFT code, 10 runs (383 atoms): 387 to 665 s each on 16 vCPUs (AMD EPYC, Intel Xeon)."]}